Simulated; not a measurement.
{"material": "amorphous Nb₅₃Ta₃₉Ge₈ oxide", "family": "optical oxide films and glasses", "design": {"base": "Nb", "second": "Ta", "second_percent": 39, "third": "Ge", "third_percent": 8, "fourth": null, "fourth_percent": 0}, "nominal_atomic_percent": {"Ge": 2.31, "Nb": 15.32, "O": 71.1, "Ta": 11.27}, "method": "One cell of this glass, which learned potentials quenched from the melt and DFT then relaxed. One cell's values scatter about the glass's. Springs kept the hot anions from pairing. So fast a quench leaves more disorder than a real glass has, and the composition may really crystallise or unmix. VASP then calculated the cells in r²SCAN+rVV10 at one k-point, without spin. A cell counts as relaxed if no force is over 0.15 eV/Å. A learned potential proposes how the ions follow a strain or a field, and directions in which it slides are pinned. That can leave one cell's modulus a fifth too high. The moduli are Voigt's averages, an upper bound. Neighbours are counted within 1.32 times the cation's usual distance to its three nearest anions, and their means are over the cations. The mean bond length averages each kind of bond's median. The formation energy is from the elements' crystals and molecules, whose runs had their own cutoff and k-meshes, with no correction. The electrons' responses are plain r²SCAN's. The spectrum is of independent electrons on a finer mesh, with the empty bands raised by HSE06's shift. Tauc's line is fitted where α is 30,000 to 200,000 per cm, and no gap is given where it ends well below the cells' lowest transitions. The index is at 633 nm, from ε∞ in a finite field, with that spectrum's dispersion.", "check_against_measurements": {"summary": "Against measurements on dense films and bulk glasses of oxides and oxynitrides, this method's mean error, and its root-mean-square error in a change, were: density 1% low and 5% (45 cases); Young's modulus 18% low and 21% (29 cases); index 1% high and 3% (34 cases); dielectric constant κ 3% low and 37% (76 cases); Tauc gap 13% low and 23% (31 cases, and 1 with no value). Over amorphous materials of all sorts, they were 1% high and 2% for 50 bond lengths, and 1% high and 13% for 53 coordination numbers. No formation energy or thermal conductivity was compared.", "properties": {"density": {"bar": "met", "least_change_taken_as_resolved": "12%"}, "Young's modulus": {"bar": "missed, with an error in a change of 21% (23% among films), against a bar of 11% and 64% for predicting no change", "least_change_taken_as_resolved": "26%"}, "refractive index": {"bar": "missed, with an error in a change of 4.1% among films, against a bar of 3.5% and 19% for predicting no change", "least_change_taken_as_resolved": "7%"}, "dielectric constant κ": {"bar": "missed, with an error in a change of 37% (45% among films), against a bar of 15% and 90% for predicting no change", "least_change_taken_as_resolved": "57%"}, "Tauc gap": {"bar": "missed, with an error in a change of 23%, against a bar of 9% and 39% for predicting no change", "least_change_taken_as_resolved": "26%"}, "mean bond length": {"bar": "missed, with an error in a change of 2.7% among films, against a bar of 2% and 22% for predicting no change", "least_change_taken_as_resolved": "4%"}, "mean coordination number": {"bar": "missed, with an error in a change of 13% (15% among films), against a bar of 10% and 69% for predicting no change", "least_change_taken_as_resolved": "17%"}}}, "atoms_in_the_cell": {"Ge": 2, "Nb": 15, "O": 69, "Ta": 11}, "density_g_per_cm3": 5.466, "youngs_modulus_gpa": 89.397, "mean_coordination": 5.536, "mean_bond_length_angstrom": 1.943, "formation_energy_ev_per_atom": -2.845, "static_dielectric_constant": 21.118, "refractive_index": 2.135, "tauc_gap_ev": 4.226, "bulk_modulus_gpa": 54.687, "shear_modulus_gpa": 36.413, "electronic_dielectric_constant": 4.337, "hse06_gap_between_levels_at_gamma_ev": 4.247, "failures": [], "structure_from_the_learned_potential": {"cubic_cell_side_angstrom": 11.282, "positions_angstrom": {"Ge": [[1.239, 9.405, 7.687], [7.758, 6.668, 2.891]], "Nb": [[0.924, 6.579, 6.338], [8.117, 0.025, 2.307], [10.519, 8.639, 1.606], [2.571, 7.335, 1.17], [10.484, 5.287, 1.497], [9.986, 8.589, 9.119], [11.274, 3.126, 8.589], [1.449, 9.386, 4.204], [6.588, 5.081, 5.092], [2.546, 3.853, 1.337], [5.797, 8.143, 5.89], [3.115, 9.915, 9.99], [8.675, 6.991, 6.369], [6.06, 8.632, 0.568], [4.824, 10.662, 3.512]], "O": [[7.17, 5.05, 3.257], [7.537, 8.551, 6.556], [0.895, 11.161, 3.366], [5.188, 6.25, 5.109], [8.86, 9.983, 8.802], [0.399, 5.068, 5.411], [2.468, 6.177, 10.702], [0.51, 4.862, 9.179], [3.112, 10.32, 4.09], [2.307, 0.314, 10.531], [7.665, 1.857, 9.68], [5.96, 7.265, 10.167], [5.128, 9.86, 6.629], [9.79, 3.244, 9.651], [5.301, 8.896, 4.248], [4.787, 1.689, 10.738], [2.185, 3.057, 8.44], [4.737, 9.75, 10.72], [0.308, 6.981, 1.265], [2.824, 3.471, 10.723], [0.372, 1.522, 0.785], [0.311, 7.886, 7.854], [6.996, 1.042, 6.61], [0.151, 10.022, 0.785], [3.614, 0.119, 8.463], [10.567, 3.228, 6.889], [9.123, 7.12, 8.233], [2.708, 5.556, 2.04], [9.914, 8.177, 10.856], [1.868, 2.618, 2.567], [7.772, 11.17, 4.139], [6.914, 7.266, 1.527], [5.222, 0.606, 4.856], [2.196, 5.924, 7.552], [11.062, 8.891, 3.403], [5.022, 7.411, 7.495], [4.469, 0.562, 2.053], [6.017, 3.323, 5.186], [7.172, 4.811, 9.328], [0.322, 9.988, 9.141], [4.811, 2.143, 7.996], [1.866, 7.682, 5.253], [6.354, 10.995, 8.834], [0.628, 4.31, 0.874], [9.66, 1.059, 2.418], [10.253, 4.389, 3.121], [4.324, 7.739, 1.141], [7.196, 0.587, 0.622], [9.634, 0.214, 10.704], [2.8, 8.996, 8.325], [8.891, 9.639, 1.914], [6.86, 3.274, 0.545], [4.376, 3.329, 1.715], [2.183, 8.366, 2.703], [6.979, 5.873, 6.954], [0.304, 1.339, 9.13], [2.213, 8.746, 11.106], [8.787, 5.157, 5.489], [7.519, 7.253, 4.56], [9.127, 4.778, 0.361], [1.078, 10.036, 6.085], [10.362, 7.338, 5.785], [8.65, 2.611, 4.877], [6.128, 9.896, 2.042], [11.237, 2.311, 4.411], [9.406, 6.886, 2.355], [4.376, 5.05, 8.923], [6.753, 1.708, 2.82], [7.38, 9.534, 10.909]], "Ta": [[5.558, 1.976, 1.207], [3.537, 1.876, 9.308], [5.418, 0.263, 7.379], [10.192, 3.79, 5.024], [8.024, 3.607, 10.404], [7.048, 1.651, 4.818], [5.837, 6.177, 8.712], [0.297, 1.459, 2.774], [7.83, 11.261, 10.089], [0.241, 0.271, 10.725], [2.44, 5.011, 9.292]]}}, "structure_relaxed_by_dft": {"cubic_cell_side_angstrom": 11.207, "positions_angstrom": {"Ge": [[1.242, 9.356, 7.655], [7.729, 6.586, 2.835]], "Nb": [[0.977, 6.549, 6.282], [7.921, 11.095, 2.254], [10.5, 8.576, 1.649], [2.565, 7.294, 1.214], [10.428, 5.225, 1.471], [9.937, 8.492, 9.075], [11.203, 3.132, 8.545], [1.528, 9.434, 4.214], [6.544, 5.057, 5.035], [2.493, 3.852, 1.355], [5.748, 8.094, 5.805], [3.106, 9.848, 9.924], [8.643, 6.993, 6.276], [6.036, 8.514, 0.531], [4.976, 10.594, 3.664]], "O": [[7.116, 4.977, 3.198], [7.492, 8.535, 6.469], [0.985, 11.133, 3.291], [5.137, 6.198, 5.031], [8.821, 9.899, 8.686], [0.419, 5.047, 5.322], [2.515, 6.096, 10.692], [0.512, 4.888, 9.088], [3.191, 10.297, 4.214], [2.297, 0.342, 10.473], [7.6, 1.851, 9.589], [5.959, 7.227, 10.054], [5.081, 9.806, 6.421], [9.771, 3.212, 9.683], [5.219, 8.723, 4.09], [4.745, 1.61, 10.695], [2.16, 3.059, 8.377], [4.728, 9.679, 10.643], [0.361, 6.934, 1.297], [2.826, 3.418, 10.647], [0.248, 1.556, 0.816], [0.334, 7.816, 7.813], [7.041, 1.01, 6.568], [0.151, 9.972, 0.781], [3.578, 0.095, 8.372], [10.42, 3.285, 6.883], [9.061, 7.059, 8.152], [2.673, 5.527, 2.119], [9.845, 8.072, 10.807], [1.738, 2.684, 2.581], [7.158, 10.973, 4.038], [6.967, 7.134, 1.405], [5.042, 0.804, 5.053], [2.238, 5.889, 7.484], [11.022, 8.888, 3.413], [4.971, 7.373, 7.406], [4.56, 0.482, 2.183], [5.896, 3.329, 5.224], [7.167, 4.786, 9.192], [0.34, 9.912, 9.124], [4.763, 2.131, 7.95], [1.914, 7.7, 5.239], [6.281, 10.92, 8.662], [0.632, 4.306, 0.741], [9.502, 0.88, 2.568], [10.257, 4.184, 3.03], [4.343, 7.662, 1.136], [7.145, 0.583, 0.612], [9.544, 0.204, 10.589], [2.798, 8.887, 8.279], [8.804, 9.482, 1.931], [6.759, 3.284, 0.515], [4.296, 3.25, 1.737], [2.216, 8.384, 2.702], [6.952, 5.865, 6.861], [0.335, 1.337, 9.052], [2.218, 8.68, 11.061], [8.753, 5.175, 5.367], [7.459, 7.23, 4.477], [9.027, 4.766, 0.383], [1.053, 10.039, 6.075], [10.34, 7.335, 5.73], [8.547, 2.639, 4.859], [6.15, 9.767, 1.992], [11.125, 2.194, 4.522], [9.416, 6.788, 2.417], [4.377, 4.999, 8.833], [6.748, 1.833, 2.818], [7.34, 9.477, 10.79]], "Ta": [[5.543, 1.958, 1.234], [3.482, 1.835, 9.294], [5.327, 0.345, 7.183], [10.145, 3.773, 4.993], [7.963, 3.583, 10.316], [6.921, 1.726, 4.807], [5.82, 6.138, 8.6], [0.189, 1.466, 2.806], [7.739, 11.136, 9.902], [0.201, 0.294, 10.67], [2.45, 4.966, 9.24]]}}, "run_times": ["melt and quench on the learned potential PET-MAD-S 1.6 (with VASP's single points, to correct its pressure), 6 runs (97 to 100 atoms): 6,326 to 11,762 s each on 4 vCPUs (AMD EPYC).", "r²SCAN+rVV10 relaxation in VASP, 6 runs (97 to 100 atoms): 692 to 2,084 s each on 16 vCPUs (AMD EPYC, Intel Xeon).", "r²SCAN response to a field in VASP, 4 runs (97 to 100 atoms): 1,432 to 4,584 s each on 16 vCPUs (AMD EPYC, Intel Xeon).", "r²SCAN+rVV10 force constants in VASP, 4 runs (97 to 100 atoms): 933 to 1,556 s each on 16 vCPUs (AMD EPYC, Intel Xeon).", "r²SCAN+rVV10 elastic constants in VASP, 6 runs (97 to 100 atoms): 1,737 to 3,164 s each on 16 vCPUs (AMD EPYC, Intel Xeon).", "HSE06 levels in VASP, 4 runs (97 to 100 atoms): 285 to 383 s each on 16 vCPUs (AMD EPYC, Intel Xeon).", "r²SCAN optical spectrum in VASP, 4 runs (97 to 100 atoms): 678 to 1,338 s each on 16 vCPUs (AMD EPYC).", "r²SCAN response to a field in VASP (again, by damped steps, as the Born charges had missed their sum rule) (100 atoms): 8,829 s on 16 vCPUs (Intel Xeon)."]}